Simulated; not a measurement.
{"formula": "Ti3O5(SO3)", "space_group": "P1", "property": "spin–orbit splittings at the band edges", "method": {"name": "r²SCAN with spin–orbit coupling", "program": "dft", "known_error": "In our tests on 11 semiconductors with no atom heavier than tellurium, r²SCAN's split-off energies were typically 5% under the measured ones (in Carrier and Wei, arXiv:cond-mat/0403409), while its gaps are usually too narrow, and its spin splittings have had only one test against measurement (Sakano et al., arXiv:1205.3005)."}, "notes": ["The bands, and so the gap, were made self-consistent with spin–orbit coupling, with no atom moved.", "Coordinates of k are in the reciprocal axes of the conventional cell.", "The remaining notes are on the crystal's structure and ground state.", "In our tests on oxides, the gap in r²SCAN with a U missed measured ones by 0.5 eV on average, and was about as often too wide as too narrow."], "values": {"r²SCAN_gap_without_the_coupling_eV": 2.45, "r²SCAN_gap_with_the_coupling_eV": 2.45, "valence_top_at": "near k = (0.08, −0.33, 0.5)", "conduction_bottom_at": "zone-boundary point k = (0.5, 0.5, 0)", "valence_spin_splitting_meV": 3, "conduction_spin_splitting_meV": 0, "conduction_spin_splitting_coefficient_α_eV_Å": "under 0.05"}, "structure": {"cell": {"a": 5.14, "b": 5.273, "c": 6.255, "alpha": 86.02, "beta": 78.23, "gamma": 68.89}, "sites": [["Ti", "1a", 0, 0, 0], ["Ti", "1a", 0.1986, 0.9454, 0.5166], ["Ti", "1a", 0.451, 0.3353, 0.7093], ["S", "1a", 0.7917, 0.5389, 0.2192], ["O", "1a", 0.0898, 0.9064, 0.2694], ["O", "1a", 0.2304, 0.7107, 0.7821], ["O", "1a", 0.2583, 0.1803, 0.9127], ["O", "1a", 0.3558, 0.202, 0.4859], ["O", "1a", 0.5664, 0.6159, 0.4375], ["O", "1a", 0.6921, 0.3523, 0.1011], ["O", "1a", 0.7223, 0.7969, 0.084], ["O", "1a", 0.8365, 0.135, 0.705]], "relaxed_in": "r²SCAN+U (U = 1.4 eV on Ti)", "starting_structure": "a calculated one from the Alexandria database"}, "ground_state": {"method": "r²SCAN+U", "program": "dft", "energy_above_hull_meV_per_atom": 128, "magnetic_order": "none"}, "notes_on_the_results": {"notes": ["Without the coupling, neither edge is a threefold level that lies clear of the other bands, so no split-off energy is given.", "Spins at the valence edge: the band's two branches lie 2.6 meV apart. The edge is a valley away from the k-points at which time reversal makes them meet, so it has no linear coefficient.", "Spins at the conduction edge: the band's two branches lie within 1 meV of each other. Near the zone-boundary point k = (0.5, 0.5, 0) they have no splitting that is linear in k, or one with a coefficient under 0.05 eV Å. The fit gives about 0.039, which is too small to be resolved here."]}, "run_times": {"this_property": ["r²SCAN single point (12 atoms, 75 k-points): 12 s on 4 vCPUs (AMD EPYC).", "r²SCAN single point (12 atoms, 280 k-points): 16 s on 16 vCPUs (Intel Xeon).", "r²SCAN single point with band energies (12 atoms, 75 k-points, bands at 231 k-points): 10 s on 16 vCPUs (AMD EPYC).", "r²SCAN single point with band energies, 2 runs (12 atoms, 75 k-points): 19 s (bands at 38 k-points) and 35 s (bands at 30 k-points) on 4 vCPUs (AMD EPYC).", "r²SCAN+SOC single point with band energies (12 atoms, 75 k-points, with a search for the band edges over many further k-points): 19 s on 16 vCPUs (AMD EPYC).", "Together these used 16 vCPU-minutes."]}}